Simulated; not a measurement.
{"formula": "SmVO4", "space_group": "I4_1/amd", "property": "phonon spectrum", "method": {"name": "harmonic phonons by finite displacements in r²SCAN", "program": "Our DFT code for the forces and phonopy 4.13 for the interpolation, with our own scripts for the force constants and sums", "known_error": "In our tests of r²SCAN on insulators without moments, the highest optical frequency at Γ, without any longitudinal shift, was typically 1.3% from the measured one (91 crystals) and the entropy at 298 K 1.2% (62), with nine in ten within about 6 and 4%, but one soft polar mode was 30% too low."}, "notes": ["The force constants are from frozen waves at 4 distinct wavevectors, on a superlattice that is at least 12 Å across.", "The LO–TO splitting is from Born charges and ε∞ found by perturbation theory in our DFT code with r²SCAN.", "The optical frequencies at Γ are without the shift of the longitudinal modes.", "The sums over the modes are given whether or not the crystal survives to each temperature, and leave out anharmonicity and thermal expansion.", "The sums also lack the part of the 4f electrons that are held in the core.", "An instability between the calculated wavevectors could be missed, as could a weak one to a uniform strain.", "The Debye temperature is that of a Debye spectrum with the same mean frequency, and can lie far from the usual one, which rests on the sound waves.", "The dispersion's lines are in the reciprocal axes of the conventional cell, and run from Γ up to the wave that doubles the primitive cell. A point with * is interpolated, which is least sure for the lowest branches, and can make a real mode imaginary. At ζ = 0 the longitudinal modes have their shift for that direction.", "Wavevectors q are in the reciprocal axes of the conventional cell.", "Our tests of these vibrations against measurement had no crystal with a partly filled 4f shell in the core.", "The remaining notes are on the crystal's structure and ground state.", "Sm is calculated as trivalent, with its 4f electrons held in the core, so their moment and levels are left out. Its PAW file is pslibrary's, regenerated with an added f projector that was set by agreement with VASP.", "Sm's empty 4f level may really lie below the conduction band, and narrow the gap.", "The gap in r²SCAN is usually too narrow, unless a real 4f level lies inside it."], "values": {"has_imaginary_modes": false, "highest_frequency_cm-1": 962, "optical_frequencies_at_gamma_cm-1": [87, 118, 118, 128, 157, 157, 169, 173, 173, 222, 246, 246, 252, 266, 266, 266, 308, 308, 342, 385, 385, 388, 452, 458, 483, 790, 790, 816, 824, 834, 834, 892, 906], "highest_longitudinal_frequency_at_gamma_cm-1": 960, "frequencies_at_zone_boundary_cm-1": {"q = (0, 0, 1)": [43, 43, 102, 102, 130, 130, 158, 158, 170, 170, 177, 177, 236, 236, 259, 259, 264, 264, 290, 290, 302, 302, 370, 370, 416, 416, 484, 484, 783, 783, 847, 847, 888, 888, 897, 897], "q = (1/2, 0, 1/2)": [67, 97, 114, 117, 120, 133, 140, 158, 174, 179, 185, 187, 228, 249, 251, 260, 273, 284, 290, 308, 329, 332, 344, 358, 401, 413, 458, 508, 795, 800, 803, 828, 846, 892, 896, 952], "q = (1/2, 1/2, 0)": [83, 83, 117, 117, 139, 139, 148, 148, 162, 162, 182, 182, 225, 225, 260, 260, 261, 261, 302, 302, 339, 339, 341, 341, 432, 432, 467, 467, 808, 808, 827, 827, 885, 885, 907, 907]}, "dispersion_cm-1": {"(ζ, 0, 0)": {"ζ = 0": [0, 0, 0, 87, 118, 118, 128, 157, 157, 169, 173, 212, 222, 246, 246, 252, 266, 266, 292, 308, 308, 342, 385, 385, 388, 452, 458, 483, 790, 816, 824, 834, 834, 892, 906, 930], "ζ = 1/2*": [41, 63, 103, 120, 130, 132, 136, 145, 164, 168, 171, 200, 224, 235, 250, 257, 261, 271, 283, 305, 319, 339, 343, 381, 409, 442, 459, 487, 789, 811, 824, 842, 865, 890, 898, 921], "ζ = 1": [43, 43, 102, 102, 130, 130, 158, 158, 170, 170, 177, 177, 236, 236, 259, 259, 264, 264, 290, 290, 302, 302, 370, 370, 416, 416, 484, 484, 783, 783, 847, 847, 888, 888, 897, 897]}, "(ζ, ζ, 0)": {"ζ = 0": [0, 0, 0, 87, 118, 118, 128, 157, 157, 169, 173, 212, 222, 246, 246, 252, 266, 266, 292, 308, 308, 342, 385, 385, 388, 452, 458, 483, 790, 816, 824, 834, 834, 892, 906, 930], "ζ = 1/4*": [44, 68, 85, 105, 114, 124, 135, 153, 163, 165, 179, 204, 223, 234, 249, 250, 271, 272, 287, 315, 318, 329, 368, 371, 403, 452, 454, 480, 796, 816, 822, 835, 854, 894, 899, 926], "ζ = 1/2": [83, 83, 117, 117, 139, 139, 148, 148, 162, 162, 182, 182, 225, 225, 260, 260, 261, 261, 302, 302, 339, 339, 341, 341, 432, 432, 467, 467, 808, 808, 827, 827, 885, 885, 907, 907]}, "(0, 0, ζ)": {"ζ = 0": [0, 0, 0, 87, 118, 118, 128, 157, 157, 169, 173, 173, 246, 246, 252, 266, 266, 266, 308, 308, 324, 342, 385, 385, 388, 458, 460, 483, 790, 790, 824, 834, 834, 892, 906, 960], "ζ = 1/2*": [60, 60, 90, 90, 108, 139, 139, 155, 168, 190, 190, 190, 222, 254, 254, 263, 276, 291, 291, 319, 320, 320, 346, 346, 395, 414, 463, 517, 798, 798, 809, 827, 827, 894, 897, 958], "ζ = 1": [43, 43, 102, 102, 130, 130, 158, 158, 170, 170, 177, 177, 236, 236, 259, 259, 264, 264, 290, 290, 302, 302, 370, 370, 416, 416, 484, 484, 783, 783, 847, 847, 888, 888, 897, 897]}}, "density_of_states": {"bin_width_cm-1": 50, "percent_of_modes": [1, 5, 14, 13, 6, 14, 9, 5, 5, 5, 1, 0, 0, 0, 0, 4, 8, 7, 3, 1]}, "mean_frequency_cm-1": 381, "mean_frequency_by_element_cm-1": {"Sm": 140, "V": 431, "O": 429}, "debye_temperature_of_the_mean_frequency_K": 732, "widest_gap_cm-1": 266, "branch_groups": [{"branches": 12, "range_cm-1": [0, 212], "kinetic_energy_percent": {"Sm": 44, "O": 41, "V": 15}}, {"branches": 16, "range_cm-1": [222, 517], "kinetic_energy_percent": {"O": 81, "V": 15}}, {"branches": 8, "range_cm-1": [783, 962], "kinetic_energy_percent": {"O": 76, "V": 24}}], "zero_point_energy_meV_per_atom": 70.9, "vibrational_free_energy_meV_per_atom": {"50 K": 71, "100 K": 69, "200 K": 59, "298 K": 42, "600 K": -46, "1000 K": -218}, "vibrational_entropy_J_per_K_mol_atoms": {"50 K": 1.3, "100 K": 5.2, "200 K": 13.5, "298 K": 20.3, "600 K": 34.9, "1000 K": 46.9}, "isochoric_heat_capacity_J_per_K_mol_atoms": {"50 K": 3.1, "100 K": 8.6, "200 K": 15.2, "298 K": 18.6, "600 K": 22.7, "1000 K": 24.0}, "isochoric_specific_heat_at_298_K_J_per_g_K": 0.42, "mean_on_site_force_constant_N_per_m": {"Sm": 215, "V": 816, "O": 242}, "rms_displacement_along_one_axis_at_298_K_Å": {"Sm": 0.069, "V": 0.068, "O": 0.098}, "rms_displacement_along_one_axis_at_0_K_Å": {"Sm": 0.031, "V": 0.037, "O": 0.061}, "rms_displacement_by_axis_at_298_K_Å": {"Sm": {"c": 0.062, "perpendicular to c": 0.073}, "V": {"c": 0.059, "perpendicular to c": 0.073}, "O": {"c": 0.085, "perpendicular to c": 0.103}}}, "measured": ["Measured: highest zone-centre phonon 873 cm⁻¹ (powder, Raman scattering).", "Measured: highest zone-centre phonon 877 cm⁻¹ (Raman)."], "structure": {"origin_choice": 2, "cell": {"a": 7.271, "c": 6.369}, "sites": [["Sm", "4a", 0, 0.75, 0.125], ["V", "4b", 0, 0.25, 0.375], ["O", "16h", 0, 0.069, 0.204]], "relaxed_in": "r²SCAN", "starting_structure": "a measured one from the Crystallography Open Database"}, "ground_state": {"method": "r²SCAN", "program": "our DFT code", "energy_above_hull_meV_per_atom": 0, "magnetic_order_without_4f_moments": "none"}, "notes_on_the_results": {"notes": ["The zone's boundary is listed only where a wave doubles the cell. The softest mode there has 62% of its kinetic energy on Sm, 20% on O and 18% on V, and moves the atoms mostly perpendicular to c."]}, "run_times": {"this_property": ["Our DFT code, r²SCAN single point, 9 runs (12 atoms, 128 k-points): 13 to 31 s each on 4 vCPUs (AMD EPYC), summing to 3.9 min.", "Our DFT code, r²SCAN single point, 19 runs (24 atoms, 64 k-points): 15 to 23 s each on 16 vCPUs (AMD EPYC), summing to 5.9 min.", "Our DFT code, r²SCAN DFPT permittivity and Born charges with their ground state (12 atoms, 4×4×4 k-mesh): 38 s on 16 vCPUs (AMD EPYC).", "phonopy, phonon spectrum and thermal properties from given force constants (12 atoms): 9 s on 4 vCPUs (Intel Xeon).", "phonopy, phonon density of states from given force constants (12 atoms): 4 s on 4 vCPUs (Intel Xeon).", "phonopy, phonon dispersion from given force constants (12 atoms): 2 s on 4 vCPUs (Intel Xeon).", "Together these used 2.0 vCPU-hours."]}}